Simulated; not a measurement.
{"formula": "C30H30O4", "space_group": "P-1", "property": "refractive index and optical absorption", "method": {"name": "r²SCAN+rVV10 by independent particles, moved to HSE06's gap, without excitons, local fields, phonons or spin–orbit coupling", "program": "dft", "known_error": "In our tests on three crystals of molecules or rare-gas atoms the refractive index was 6 to 9% too high, partly because their relaxed cells are denser than the measured ones."}, "notes": ["Local fields, which are strong in a molecule or a molecular ion, would lower the index most along its bonds, and can halve the birefringence, though they hardly changed a carbonate's.", "The onsets rest on HSE06's gap, which is too narrow in such crystals, and leave out excitons, which lower a real edge and so take back much of that error, or reverse it. In our two tests, that gap lay 0.3 and 0.4 eV above the measured edge of absorption.", "Coordinates of k are in the reciprocal axes of the conventional cell."], "caution": "The crystal's structure or ground state is in some doubt; see the notes after the results.", "values": {"refractive_index_at_long_wavelengths": 1.93, "electronic_permittivity": 3.74, "refractive_index_at_589_nm": 1.37, "refractive_index_at_589_nm_by_polarisation": {"at 18° from c": 0.28, "at 28° from b": 1.84, "at 59° from a": 1.99}, "birefringence_at_long_wavelengths": 0.375, "birefringence_at_589_nm": 1.708, "abbe_number": null, "onset_of_direct_absorption_at_1_per_μm_eV": 1.8, "onset_above_band_gap_eV": 0.05, "onset_of_direct_absorption_at_10_per_μm_eV": 1.82, "direct_absorption_at_589_nm_per_μm": 13, "efficiency_of_an_ideal_solar_cell_0.5_μm_thick_by_direct_absorption_percent": 15.1}, "structure": {"cell": {"a": 5.941, "b": 6.507, "c": 16.714, "alpha": 81.14, "beta": 86.37, "gamma": 60.05}, "sites": [["C", "2i", -0.0043, 0.2483, 0.3289], ["C", "2i", 0.1101, 0.8371, 0.3902], ["C", "2i", 0.2401, 0.2489, 0.8376], ["C", "2i", 0.2231, 0.0005, 0.3595], ["C", "2i", 0.273, 0.0544, 0.802], ["C", "2i", 0.2801, 0.1192, 0.0495], ["C", "2i", 0.3024, 0.214, 0.4623], ["C", "2i", 0.3406, 0.8949, 0.0217], ["C", "2i", 0.369, 0.0047, 0.4309], ["C", "2i", 0.3965, 0.351, 0.8134], ["C", "2i", 0.4066, 0.9125, 0.2889], ["C", "2i", 0.4468, 0.9775, 0.7395], ["C", "2i", 0.4304, 0.2092, 0.53], ["C", "2i", 0.4313, 0.7283, 0.2496], ["C", "2i", 0.4557, 0.2141, 0.0265], ["H", "2i", -0.009, 0.8338, 0.3438], ["H", "2i", 0.0141, 0.0957, 0.5584], ["H", "2i", 0.0125, 0.4981, 0.9009], ["H", "2i", 0.095, 0.7661, 0.723], ["H", "2i", 0.1513, 0.6852, 0.6246], ["H", "2i", 0.0562, 0.3811, 0.3088], ["H", "2i", 0.1536, 0.974, 0.8227], ["H", "2i", 0.1446, 0.3839, 0.4351], ["H", "2i", 0.2629, 0.6541, 0.41], ["H", "2i", 0.2084, 0.8273, 0.04], ["H", "2i", 0.3171, 0.6419, 0.2684], ["H", "2i", 0.3744, 0.4986, 0.8421], ["H", "2i", 0.3705, 0.3761, 0.5529], ["H", "2i", 0.412, 0.3776, 0.0492], ["H", "2i", 0.4644, 0.8325, 0.7101], ["O", "2i", 0.0577, 0.3312, 0.8944], ["O", "2i", 0.0831, 0.2253, 0.0905]], "relaxed_in": "r²SCAN+rVV10", "starting_structure": "a measured one from the Crystallography Open Database"}, "ground_state": {"method": "r²SCAN+rVV10", "program": "dft", "energy_above_hull_meV_per_atom": 169, "magnetic_order": "none"}, "notes_on_the_results": {"notes": ["Every transition is moved up by 0.55 eV, which makes the least direct gap 1.80 eV, as in HSE06. The band gap in HSE06 is 1.75 eV, and without phonons nothing is absorbed between the two.", "The transition across r²SCAN+rVV10's least direct gap, at the zone-boundary point k = (0.5, 0, −0.5), is weak: its Kane energy 2|p|²/m is 0.36 eV, as a mean over polarisations. The first transition at that point whose mean Kane energy is 1 eV or more lies 2.19 eV higher. But absorption is strong just above that gap, so the transition across the least direct gap doesn't describe the edge.", "Some polarisation reaches 1 per μm at 1.80 eV, and each has done so by 3.29 eV. But they don't all reach it at once until 4.55 eV.", "Up to 9 eV, the mean ε₂, smoothed by 0.1 eV, has peaks of 5.0 at 1.9 eV, 3.7 at 4.0 eV, 4.1 at 5.7 eV and 1.0 at 7.2 eV.", "Light of 589 nm lies above the direct gap, so the index there is the real part of a complex one, which we haven't tested and which can change fast with the wavelength. The mean index doesn't rise from 656 nm to 486, where it is 2.59 and 1.70, so it has no Abbe number.", "The mean indices, the absorption, its onsets and the efficiency are from n and k averaged over the three principal polarisations, whose permittivities are the eigenvalues of the complex tensor. The electronic permittivity is the mean of those eigenvalues in the static limit, and so needn't be the mean index squared. At 589 nm the three polarisations have indices of 0.28, 1.84 and 1.99, and coefficients 4πk/λ of 40, 0.06 and 0.45 per μm. The onsets that are given for single polarisations are for linear ones, which needn't be these. Where the polarisations differ much, a real film or powder can be far from their mean, depending on its grains' size and orientation. For the first polarisation, ε₁ is negative, and a flat face would reflect 78% of the light, so the coefficient says how fast light dies away inside the crystal, and not how much of a beam is absorbed. Strong transitions at lower photon energies push at least one polarisation's ε₁ near or below zero there. Local fields and those transitions' lifetimes would move and weaken that resonance, so the values at this wavelength are only rough.", "Sunlight (AM1.5G) offers 21.1 mA/cm² above the band gap of 1.75 eV, of which a film 500 nm thick on a mirror, with no reflection at its front, absorbs 11.4. With only the radiative loss of a perfect absorber with that gap, a film's efficiency would be 15.1%.", "At photon energies where a polarisation has a negative ε₁ and an ε₂ under 0.05, it reflects light and hardly absorbs it, so its k counts as zero in the absorption, the onsets and the efficiency. That holds for a uniform film, and for these smeared lines, which have no far tails. Lines with tails could absorb much of that light, and so could a film of very fine grains, unless all three ε₁ are negative. Counting that k would raise the efficiency from 15.1 to 17.1%.", "The remaining notes are on the crystal's structure and ground state.", "Its volume ends 6% smaller than in the measured structure from which it began. The calculation leaves out thermal and zero-point expansion.", "In our tests on crystals of molecules, so narrow a gap in r²SCAN+rVV10 was typically 25 to 40% narrower than HSE06's, which may itself be too narrow."]}, "run_times": {"this_property": ["HSE06 single point with band energies (64 atoms, 30 k-points, bands at 9 k-points): 43 s on 32 vCPUs (AMD EPYC).", "r²SCAN+rVV10 single point with independent-particle optics (64 atoms, 40 k-points, 20-point k-mesh for the optics, 230 bands, k·p interpolation between the k-points): 41 s on 16 vCPUs (AMD EPYC).", "r²SCAN+rVV10 single point with independent-particle optics (64 atoms, 40 k-points, 1 k-point for the optics, 75 empty bands): 29 s on 16 vCPUs (AMD EPYC).", "Together these used 42 vCPU-minutes."]}}